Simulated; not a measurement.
{"formula": "SrSc2(SeO3)4", "space_group": "P-1", "property": "point defect", "of": {"defect": "Sr on Sc's site", "site": ["Sc", "1e", 0.5, 0.5, 0]}, "method": {"name": "DD-RSH-CAM supercell at one k-point, with the atoms held where r²SCAN left them after a search in PBEsol, and corrected for its size", "program": "VASP 6.6.1, with our DFT code for the band gap and the permittivities, and pydefect 0.10.1 for the correction"}, "notes": ["Charges from +1 to −1 were calculated, in a supercell of 76 atoms whose images lie 10.6 Å apart. There, at one mean-value k-point, away from Γ, VASP relaxed eleven defect structures with PBEsol, and then, with r²SCAN, the best at each charge that the defect held. A relaxation stops, often at its first step in the second functional, once it is predicted to gain under 4 meV more in the first or 8 meV in the second, and that gain is counted. One that runs out of steps may have up to 50 meV left. The size correction (after Kumagai and Oba) uses a static permittivity of 9 to 46 by axis. Of two sites it is on the one that is lowest at a charge of −1, by 0.47 eV in PBEsol. Its other charges were started only there, and on another site its levels may differ.", "VASP then ran DD-RSH-CAM on four of the defect's structures and on the perfect cell, with the atoms held. Those are the states that were stable in r²SCAN or might become so, and the hybrid hasn't tested any other charge. The valence-band top is the perfect cell's highest level, moved by r²SCAN's step from its k-point to the true top, and the gap of 7.4 eV is DD-RSH-CAM's by our DFT code. DD-RSH-CAM's share of exact exchange falls from 100% at short range to 30% at long range, which is the inverse of the crystal's electronic permittivity, and is half way between at 0.4 Å.", "This Sr has no valence electron left to give once the defect's charge is −1, so at +1 the further holes are on the host's atoms. Only the nearest neighbours are listed, so longer bonds may be left out.", "The remaining notes are on the crystal's structure and ground state.", "The gap in r²SCAN is typically 20 to 30% too narrow, by our tests."], "caution": "Some of these results are doubtful; see the notes after them.", "values": {"host_band_gap_eV": 7.43, "stable_charges": [1, 0, -1], "further_charges_may_be_stable": true, "transition_levels": [{"charges": "+1/0", "above_valence_band_eV": 1.21, "below_conduction_band_eV": 6.21}, {"charges": "0/-1", "above_valence_band_eV": 1.65, "below_conduction_band_eV": 5.78}]}, "structure": {"cell": {"a": 5.323, "b": 7.026, "c": 7.769, "alpha": 85.86, "beta": 89.14, "gamma": 84.6}, "sites": [["Sr", "1a", 0, 0, 0], ["Sc", "1b", 0, 0, 0.5], ["Sc", "1e", 0.5, 0.5, 0], ["Se", "2i", 0.0111, 0.5472, 0.7337], ["Se", "2i", 0.478, 0.1924, 0.6921], ["O", "2i", 0.023, 0.7098, 0.5642], ["O", "2i", 0.1489, 0.6528, 0.8983], ["O", "2i", 0.2365, 0.9385, 0.2835], ["O", "2i", 0.2837, 0.0168, 0.6795], ["O", "2i", 0.3016, 0.4285, 0.2198], ["O", "2i", 0.4161, 0.2388, 0.9029]], "relaxed_in": "r²SCAN", "starting_structure": "a guess, made by putting other elements into another crystal's structure, and relaxing or resizing it with learned potentials"}, "ground_state": {"method": "r²SCAN", "program": "our DFT code", "energy_above_hull_meV_per_atom": 2, "magnetic_order": "none"}, "notes_on_the_results": {"notes": ["As the Fermi level rises through the gap, the defect's charge goes from +1 to 0, then −1. (+1/0) lies 1.21 eV above the valence-band top and 6.21 eV below the conduction-band bottom. (0/−1) lies 1.65 eV above the valence-band top and 5.78 eV below the conduction-band bottom.", "Counting from the valence-band top, the study from r²SCAN's energies, in HSE06's gap of 5.6 eV, has (0/−1) at 1.31 eV. That puts (0/−1) 4.31 eV below HSE06's conduction-band bottom. That study's energy at a charge of 0 isn't plain r²SCAN's, whose self-interaction tends to spread a carrier. The trapped hole's energy is taken from its orbital, as calculated in the same structure without that carrier.", "At a charge of −1, it has 6 O at 2.38 to 2.56 Å, where Sc had 6 O at 2.05 to 2.19 Å. At a charge of 0, with one unpaired electron and 92% of the atoms' spin on three O and one Se, it has 6 O at 2.35 to 2.53 Å, where Sc had 6 O at 2.05 to 2.19 Å. At a charge of +1, it has 6 O at 2.35 to 2.70 Å, where Sc had 6 O at 2.05 to 2.19 Å, and lies 0.4 Å off the site, and one O atom has moved 1.4 Å off its site, and two O have formed a bond of 1.47 Å.", "At a charge of +1, DD-RSH-CAM leaves a force of 2.1 eV/Å, net of any in the perfect cell, on an atom, so that state might gain up to some tenths of an eV by relaxing. With self-interaction taken out, the study in r²SCAN traps a hole 1.31 eV from the valence-band top, at a charge of 0. Methods can differ by half an eV or more on such a carrier, even on one structure.", "No starting structure put a second hole into the first one's distortion, so a state with two may lie lower than any here, which would deepen its level or add one.", "In the study in r²SCAN, the last hole at a charge of +1 is bound hardly more deeply, if at all, than one that traps itself in the perfect crystal, which gains 0.83 eV with its self-interaction avoided. So it may belong or pass to the host, and that charge may not be stable. In our tests on nine oxides of Zn, Cd or main-group metals, DD-RSH-CAM's gap was always wider than the measured one, by 0.7 eV on average. So this gap may be too wide, and levels may lie nearer one edge or both than is given."], "on_the_method": {"known_error": "This sort of defect wasn't checked systematically, but donors' levels deeper than 0.1 eV were 0.4 eV from measured ones on average, and anion vacancies' 0.2 eV."}}, "run_times": {"this_property": ["Our DFT code, r²SCAN DFPT permittivity and Born charges with their ground state (19 atoms, 36 k-points, further k-points of its own for the field's response): 28 s on 16 vCPUs (Intel Xeon).", "Our DFT code, RPA@r²SCAN dielectric matrix at one q-point with its ground state (19 atoms, 2 k-points, 1,203 empty bands, 150 eV screening cutoff): 18 s on 16 vCPUs (AMD EPYC).", "Our DFT code, DD-RSH-CAM single point (19 atoms, 24 k-points): 72 s on 16 vCPUs (AMD EPYC).", "Our DFT code, DD-RSH-CAM's screened stand-in single point with band energies (19 atoms, 24 k-points, bands at 4 k-points): 2.2 min on 16 vCPUs (AMD EPYC).", "Our DFT code, r²SCAN single point (19 atoms, 36 k-points): 10 s on 4 vCPUs (Intel Xeon).", "Our DFT code, HSE06 single point with band energies (19 atoms, 24 k-points, bands at 4 k-points): 1.9 min on 16 vCPUs (AMD EPYC).", "Our DFT code, r²SCAN single point with band energies (19 atoms, 64 k-points, bands at 4 k-points): 9 s on 16 vCPUs (AMD EPYC).", "Our DFT code, r²SCAN DFPT Γ-point phonons, permittivity and Born charges with their ground state (19 atoms, 36 k-points, further k-points of its own for the field's response): 46 s on 16 vCPUs (AMD EPYC).", "pydefect, finite-size charge corrections, 20 runs: 2 to 5 s each on 4 vCPUs (AMD EPYC), summing to 75 s.", "Its runs, timed or not, include those on the perfect crystal, and the semilocal search for the defect's structures."]}}